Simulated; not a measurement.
{"formula": "Zn2CoF6", "space_group": "C2/c", "property": "Bader charges", "method": {"name": "r²SCAN+U (U = 2.3 eV on Co), with Bader's analysis of the density", "program": "our DFT code", "known_error": "In our tests on over 100 crystals, our DFT code's and VASP's mean charges of an element differed by 0.01 e in the median, and by about 0.3 e at most, in perchlorates, where our DFT code's match a calculation with all the electrons."}, "notes": ["A Bader charge is not an oxidation state: in a salt it's usually smaller, and in an alloy it also counts how the atoms share the space.", "Our own script averages the atoms' charges, and gives any maximum of the density on a bond between two like atoms of a non-metal or metalloid to those atoms.", "The remaining notes are on the crystal's structure and ground state.", "In our tests on five chlorides and bromides, the gap in r²SCAN with a U was up to 1.5 eV too narrow. We have tested no fluoride, whose gap may be several eV too narrow.", "r²SCAN+U can choose the wrong magnetic order, or give one to a crystal that really has none."], "caution": "The crystal's structure or ground state is in some doubt; see the notes after the results.", "structure": {"cell": {"a": 8.639, "b": 9.954, "c": 5.022, "beta": 106.59}, "sites": [["Zn", "8f", 0.1704, 0.0968, -0.0009], ["Co", "4e", 0, 0.4004, 0.25], ["F", "8f", 0.0989, 0.0884, 0.5885], ["F", "8f", 0.1378, 0.2813, 0.1016], ["F", "8f", 0.1478, 0.4521, 0.6359]], "relaxed_in": "r²SCAN+U (U = 2.3 eV on Co)", "starting_structure": "a calculated one from the Alexandria database"}, "values": {"mean_charges_e": {"Zn": 1.53, "Co": 1.56, "F": -0.77}, "mean_basin_volumes_Å3": {"Zn": 8.7, "Co": 9.5, "F": 12.7}}, "ground_state": {"method": "r²SCAN+U", "program": "our DFT code", "energy_above_hull_meV_per_atom": 84, "magnetic_order": "antiferromagnetic", "kind_of_order_is_decided_in_this_method": false}, "notes_on_the_results": {"notes": ["The remaining notes are on the crystal's structure and ground state.", "The magnetic order is undecided, since the lowest states are too close to rank with confidence.", "The gap depends on the order: in r²SCAN+U and on the same k-points, another state, with a net moment of 3.0 μB per formula unit, has a gap that is 0.08 eV narrower."]}, "run_times": {"this_property": ["Our DFT code, r²SCAN+U single point with Bader charges (36 atoms, 96 k-points, spin-polarised): 88 s on 16 vCPUs (AMD EPYC)."]}}